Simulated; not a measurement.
{"formula": "SrPt3In3", "space_group": "P6_3/m", "property": "electric field gradients and quadrupole couplings", "method": {"name": "r²SCAN", "program": "dft", "known_error": "These runs use's own PAW data, which differ from the ground state's."}, "notes": ["The gradients are for atoms at rest. Vzz is the tensor's principal value of largest size. A coupling is the size of eQVzz/h, for the isotope's tabulated quadrupole moment Q (Stone, IAEA, INDC(NDS)-0833, 2021).", "Spin–orbit coupling is left out, which can move the gradients at and beside Pt and In. In our tests it moved some heavy elements' by next to nothing, and Bi's in Bi₂Se₃ by over half.", "We haven't compared a gradient at Pt with measurement, so the known error doesn't cover it."], "caution": "Some of these results are doubtful; see the notes after them.", "structure": {"cell": {"a": 9.314, "c": 4.431}, "sites": [["Sr", "2c", "1/3", "2/3", 0.25], ["Pt", "6h", 0.4342, 0.0434, 0.25], ["In", "6h", 0.3122, 0.2496, 0.25]], "relaxed_in": "r²SCAN", "starting_structure": "a calculated one from the Alexandria database"}, "values": {"sites": {"Sr": {"Vzz_1e21_V_per_m2": 3.2, "asymmetry": 0.0, "isotope": "87Sr", "quadrupole_coupling_size_MHz": 23.6, "highest_NQR_line_MHz": 3.94}, "Pt": {"Vzz_1e21_V_per_m2": 29.0, "asymmetry": 0.09, "Vzz_axis": "at right angles to c"}, "In": {"Vzz_1e21_V_per_m2": 18.4, "asymmetry": 0.43, "isotope": "115In", "quadrupole_coupling_size_MHz": 344, "highest_NQR_line_MHz": 56.5}}}, "ground_state": {"method": "r²SCAN", "program": "dft", "energy_above_hull_meV_per_atom": 88, "magnetic_order": "none"}, "notes_on_the_results": {"notes": ["Among the atoms of Pt, Vzz lies along 3 different directions.", "By Löwdin's projections in the DFT code, Pt's d orbitals hold 9.15 electrons, and dxy + dx²−y² − (dxz + dyz)/2 − dz² is −0.13, with z along the axis of Vzz. These counts move charge from anions to cations, so they compare only between sites with like neighbours, and to about 0.03 electron. A positive imbalance makes Vzz more positive, but uneven p orbitals, which aren't counted, often outweigh it.", "The gradient at Pt is what is left of large parts that cancel.", "At Sr and In, a coarser mesh of k-points may change the gradient by up to a quarter, or by 0.04 × 10²¹ V/m² where it is small.", "The remaining notes are on the crystal's structure and ground state.", "Another structure of this formula, one from OQMD in space group Pmmn, lies 75 meV per atom below the crystal."]}, "run_times": {"this_property": ["r²SCAN single point with electric field gradients (14 atoms, 686 k-points): 74 s on 4 vCPUs (Intel Xeon).", "r²SCAN single point with electric field gradients on a coarser k-mesh as a check (14 atoms, 297 k-points): 21 s on 4 vCPUs (Intel Xeon).", "r²SCAN single point (14 atoms, 297 k-points): 9 s on 16 vCPUs (AMD EPYC).", "Together these used 8.7 vCPU-minutes."]}}